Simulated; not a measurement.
{"film": "amorphous In–Ga–Zn oxide (In:Ga:Zn = 1:2:1)", "defect": "an oxygen vacancy", "series": "Oxygen vacancies in amorphous In–Ga–Zn oxide (In:Ga:Zn = 1:2:1), from site to site", "method": "Plane-wave PAW DFT in our DFT code, at the one k-point (¼, ¼, ¼) and at the film's own fixed lattice. r²SCAN found the structures, with the middle of a smooth cutoff at 330 eV in the searches and then at 540 eV. HSE06, DD-PBE0 and HISS are single points at those structures, at 510 eV. DD-PBE0 has 1/ε∞ = 0.287 of exact exchange, by the film's calculated ε∞, and HISS is a double range-separated hybrid. An even number of electrons was relaxed without spin, and then tested for a lower magnetic state in r²SCAN, but in the hybrids only at saddles with a narrow gap. \"HSE06, relaxed\" is no single point, but has each structure converged again in HSE06. At each charge DFT relaxed starting structures about the site, and for a full shell that stayed there a learned potential proposed more. The lowest form at the site was taken, which needn't be the lowest in the cell. Where hops were searched, it then settled, step by step, into any lower minimum that it reaches with its electrons kept, either over less than 0.2 eV or, if that minimum is no hop away, by a way no higher than its lowest hop. Values are for the settled form unless they say otherwise. A vacancy lies at that O site of the perfect film which is left over when all O are matched to those by the least movement, so it can move while trapped electrons stay on some of the same metals. An ionised one often settles at another site, and its main level then includes that move. Annealing, which wasn't done, would let an ionised one find lower sites and the glass close up further about it, and so raise its levels. A formation energy has the Fermi level at the conduction edge, counts O from ½O₂ and H from ½H₂ at rest, and has Kumagai and Oba's correction for a charge's images. A level (q/q′) is the Fermi level at which those charges tie. Levels are counted from the same method's conduction edge in the perfect cell, with its atoms at rest, so a negative one is in the gap and a positive one in the band. That edge is at Γ, from a 2×2×2 mesh. Electrons that spread over more than a quarter of the atoms are the band's, and give no value. Atoms' shares and charges, lengths and harmonic wavenumbers are r²SCAN's. A free energy adds the ideal gas and three modes for each atom that comes or goes, and no other change in the film's vibrations or edges. To see whether the glass itself had relaxed, each full shell's form was undone, with any missing O put back in the best of up to 25 holes. A form one hop away wasn't, and may include such a gain. It's the end of one of the lowest few hops, and others may end lower. In, Ga and Zn count as bonded to O within 2.65, 2.35 and 2.5 Å, and to H within 2.45, 2.2 and 2.25. A bond to O is broken or made if it passes that by 0.15 Å on both sides. Coordinates are in Å from the O, the vacant site, the H or the middle of two H.", "film's_making": "The film is modelled by 8 cubic, periodic and stoichiometric cells of 171 atoms, with no surface and no hydrogen of their own. A learned potential cooled each from a melt, at 10 K/ps from 1,900 to 700 K, at no pressure. r²SCAN relaxed the cells to zero pressure, though a cube keeps a shear stress of about 1 GPa, and aged them: it put a vacancy (neutral, and +2) or a proton at each O, or a hydride beside each metal atom, relaxed, undid that and relaxed again, and kept any form that was over 0.04 eV lower with no O–O or metal–metal bond. A wider search can still find lower ones. A sputtered or ALD film isn't made so, and its structure may differ.", "known_errors": "At 34 sites r²SCAN's search was repeated with twice the effort and another seed. Of their 60 forms, 49 kept their energy within 0.05 eV. Seven came out lower, by up to 0.4 eV (about 30% of r²SCAN's gap), and four higher, by up to 0.75. Forms in five compositions were relaxed again in cells eight times as large, in r²SCAN at the lower cutoff and with no new search. Some bare vacancies then gave their electrons to the band, and fell by 0.4 to 1.5 eV (30% of r²SCAN's gap or more), so the small cell can hold forms that a film wouldn't. They were all three neutral ones whose filled level lay within 0.3 eV of the conduction edge, three of 13 from there to 0.7, and seven of nine at +1 within 0.6, but none of 13 deeper forms. With electrons kept at the defect, 39 levels moved by 0.05 eV (root mean square; 4% of that gap), and 81 formation energies by 0.06, but 20 others, in which more than five atoms move over 0.5 Å, by 0.18 (15%). At the same structures, 16 r²SCAN levels differed in VASP by 0.04 eV, and 40 formation energies by 0.07 (root mean squares; 3 and 5% of the gap). From each method's conduction edge, 29 levels lay on average 0.57 eV higher in r²SCAN than in the RPA with G₀W₀'s edge, and 0.40 higher in HSE06 (19 and 14% of G₀W₀'s gap). DD-PBE0's and HISS's differed from the RPA's by 2 and 5% of it (root mean squares), though their gaps are 17% wider. Where the ionised vacancy barely stays at its site, how far it settles depends on the search. ", "lab_check": "We found no measured thermodynamic level or formation energy of this defect in an amorphous film, so those and their trends with composition are unchecked. In crystalline ZnO, each method makes the vacancy deep, with no stable +1 charge, as is observed. Its filled level's depth there was 32% (1.0 eV) less than its absorption peak's energy in HSE06, which misses our bar of 0.8 eV, and 9 to 11% less in DD-PBE0 and HISS. With no bar set, 53 neutral vacancies' filled levels in amorphous InGaZnO₄ were compared with the mean optical depths of states in two sorts of transistor, which were put down to vacancies only by comparison with DFT. On average HSE06's were 17 and 31% too shallow, DD-PBE0's 36 and 13% too deep, and HISS's within 15%. HSE06's gap of amorphous InGaZnO₄ is 21% under measured ones, and DD-PBE0's and HISS's are 8 to 9% over.", "cell": {"atoms": "In18 Ga36 Zn18 O99", "side_Å": 13.02, "film's_density_g/cm³": 5.66}, "site": "cell 6, site 161 (InGaZn), an O that was chosen at random, apart from its cell's others", "that_O_in_the_perfect_film": {"its_metals_(and_how_many_O_each_has)": "Ga at 1.85 Å (5 O), Zn at 1.94 Å (4 O), In at 2.27 Å (5 O)", "Bader_charge_e": -1.31, "electron's_potential_energy_over_the_mean_at_O_eV": 0.33, "atoms_within_3.5_Å_xyz": "O 0.00 0.00 0.00; Ga -1.54 0.78 -0.65; Zn -0.32 -0.74 1.76; In 2.25 -0.12 -0.29; O -0.15 0.88 2.79; O -0.73 2.14 -1.95; Ga -0.56 2.35 1.84; O -1.88 2.37 0.42; O 1.99 -1.91 -1.32; O 2.14 1.42 -1.67; O 2.66 -0.13 1.77; O -2.37 0.06 -2.22; O 0.88 -2.19 2.27; Ga 0.72 1.41 -2.90; O -3.42 0.20 0.20; O -2.03 -1.45 2.40"}, "cell's_gap_eV": {"r²SCAN": 1.63, "HSE06": 2.75, "DD-PBE0": 3.81, "HISS": 3.72, "HSE06, relaxed": 2.82}, "calculated_static_permittivity_in_the_correction": 12.2, "charges": [{"charge": "+2", "starting_structures": "29, of which 5 went to another place or bonding", "film's_change": {"furthest_move": "Ga by 0.96 Å", "move_over_0.5_Å": "1 Ga and 1 In", "bonds_made": "1 In–O and 1 Ga–O"}, "atoms_within_3.5_Å_xyz": "Zn -0.30 -0.84 2.22; Ga -2.32 1.29 -0.89; O -0.04 0.90 2.72; In 2.83 -0.26 -0.44; O 2.11 1.33 -1.59; O -0.80 2.10 -1.94; O 1.97 -1.93 -1.29; Ga -0.51 2.40 1.82; O -1.85 2.46 0.50; O 2.65 -0.17 1.66; Ga 0.69 1.36 -2.84; O 0.89 -2.26 2.23; O -2.52 0.05 -2.33; O -2.08 -1.45 2.38", "formation_energy_eV": {"r²SCAN": 4.29, "HSE06": 4.54, "DD-PBE0": 5.47, "HISS": 5.52, "HSE06, relaxed": 4.62}, "of_which_the_images'_correction_in_r²SCAN_eV": 0.47, "a_lower_form_one_hop_away": {"hop": "the vacancy moves", "barrier_in_r²SCAN_eV": 0.43, "formation_energy_eV": {"r²SCAN": 3.64, "HSE06": 3.83, "DD-PBE0": 4.79, "HISS": 4.88, "HSE06, relaxed": 3.91}}}, {"charge": "+1", "starting_structures": "6, of which 3 gave electrons to the conduction band", "trapped_electrons": {"of_the_highest_filled_level": "Ga with 4 O has 31% (and gains 0.49 e), Zn with 3 O has 17% (and gains 0.18 e)", "closest_of_those_metals": "Ga–Zn at 3.09 Å, against 3.11 in the perfect film"}, "film's_change": {"furthest_move": "In by 0.63 Å", "move_over_0.5_Å": "1 In"}, "trapped_electrons'_Kohn–Sham_level_eV": {"r²SCAN": -1.19, "HSE06": -1.82, "DD-PBE0": -2.79, "HISS": -2.47, "HSE06, relaxed": -1.8}, "formation_energy_eV": {"r²SCAN": 4.29, "HSE06": 4.38, "DD-PBE0": 4.89, "HISS": 5.09, "HSE06, relaxed": 4.42}, "of_which_the_images'_correction_in_r²SCAN_eV": 0.13}, {"charge": "0", "starting_structures": "32, of which 1 gave electrons to the conduction band", "trapped_electrons": {"of_the_highest_filled_level": "Ga with 3 O has 26% (and gains 0.89 e), Zn with 3 O has 18% (and gains 0.32 e)", "closest_of_those_metals": "Ga–Zn at 2.51 Å, against 3.11 in the perfect film"}, "film's_change": {"furthest_move": "O by 1.02 Å", "move_over_0.5_Å": "2 O and 1 In", "bonds_broken": "1 Ga–O and 1 Zn–O", "bonds_made": "1 In–O and 2 Zn–O"}, "atoms_within_3.5_Å_xyz": "Ga -1.57 0.30 -0.53; Zn -0.48 -0.70 1.50; O -0.84 1.99 -1.61; O -0.12 0.77 2.66; In 2.83 -0.21 -0.38; O 2.15 1.39 -1.50; O 2.01 -1.89 -1.26; Ga 0.65 1.40 -2.66; O 0.78 -2.12 2.19; Ga -0.55 2.40 1.99; O 2.74 -0.13 1.70; O -2.42 -0.05 -2.25; O -3.44 0.27 0.20; O 0.53 -0.28 -3.43", "trapped_electrons'_Kohn–Sham_level_eV": {"r²SCAN": -1.24, "HSE06": -1.94, "DD-PBE0": -2.91, "HISS": -2.55, "HSE06, relaxed": -1.97}, "formation_energy_eV": {"r²SCAN": 3.55, "HSE06": 3.39, "DD-PBE0": 3.45, "HISS": 3.75, "HSE06, relaxed": 3.39}}], "level_(+2/0)_from_the_conduction_edge_eV": {"r²SCAN": -0.37, "HSE06": -0.58, "DD-PBE0": -1.01, "HISS": -0.89, "HSE06, relaxed": -0.62}, "that_level_with_the_lower_forms_one_hop_away_eV": {"r²SCAN": -0.05, "HSE06": -0.22, "DD-PBE0": -0.67, "HISS": -0.57, "HSE06, relaxed": -0.26}, "stable_charge_at_the_conduction_edge,_before_any_hop": {"r²SCAN": "0", "HSE06": "0", "DD-PBE0": "0", "HISS": "0", "HSE06, relaxed": "0"}, "those_methods_agree_on_it": true, "levels_with_every_charge_at_the_chosen_site_eV": {"(+2/+1)": {"r²SCAN": 0.0, "HSE06": -0.16, "DD-PBE0": -0.58, "HISS": -0.43, "HSE06, relaxed": -0.2}, "(+1/0)": {"r²SCAN": -0.75, "HSE06": -1.0, "DD-PBE0": -1.43, "HISS": -1.35, "HSE06, relaxed": -1.03}}, "correlation_energy_U_there,_the_second_electron's_level_less_the_first's_eV": {"r²SCAN": -0.75, "HSE06": -0.83, "DD-PBE0": -0.85, "HISS": -0.91, "HSE06, relaxed": -0.83}, "notes": ["At charge 0, the film doesn't go back once the defect is undone, but in r²SCAN stays 0.28 eV over where it began."], "note_on_the_runs": "A run of rough relaxations has up to four, with the time of all and the steps of the longest.", "run_times": ["rough r²SCAN relaxations of a search, in our DFT code, 30 runs (170 to 171 atoms): 49 to 743 s each on 8 vCPUs (AMD EPYC).", "relaxations with a learned potential, and not DFT, 2 runs (170 atoms): 6 s each on one shared H100.", "r²SCAN relaxation and single point, in our DFT code, 5 runs (170 to 171 atoms): 286 to 606 s each on 8 vCPUs (AMD EPYC, Intel Xeon).", "single points in HSE06, DD-PBE0, HISS, with the search for lower states, in our DFT code, 3 runs (170 to 171 atoms): 37 to 54 s each on one H200.", "HSE06 relaxation and single point, in our DFT code, 3 runs (170 to 171 atoms): 19 to 26 s each on one H200.", "rough r²SCAN relaxations of a search, in our DFT code, 3 runs (170 atoms): 170 to 907 s each on 4 vCPUs (AMD EPYC, Intel Xeon).", "single points in HSE06, DD-PBE0, HISS, with the search for lower states, in our DFT code (170 atoms): 2,816 s on 16 vCPUs (AMD EPYC).", "HSE06 relaxation and single point, in our DFT code (170 atoms): 68 s on one H100.", "the molecule O₂ in each method, in our DFT code (2 atoms): 88 s on one H200.", "r²SCAN force constants by finite differences, in our DFT code (171 atoms): 363 s on 8 vCPUs (AMD EPYC).", "single points in r²SCAN, HSE06, DD-PBE0, HISS, with the search for lower states, in our DFT code (171 atoms): 139 s on one H200.", "single points in HSE06, with the search for lower states, in our DFT code (171 atoms): 38 s on one H200."]}